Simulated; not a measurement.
{"formula": "BaGa2As", "space_group": "Cm", "property": "band gap", "method": {"name": "HSE06, without phonons or spin–orbit coupling", "program": "dft", "known_error": "In our tests HSE06 closed several narrow gaps, of up to 0.3 eV, and an optical one of 0.75 eV. A zero can also be false where the real crystal has a lower symmetry."}, "structure": {"cell": {"a": 11.807, "b": 4.318, "c": 8.753, "beta": 115.64}, "sites": [["Ba", "2a", 0, 0, 0], ["Ba", "2a", 0.0585, 0, 0.4934], ["Ga", "2a", 0.2569, 0, 0.8717], ["Ga", "2a", 0.3849, 0, 0.6729], ["Ga", "2a", 0.6383, 0, 0.8409], ["Ga", "2a", 0.7536, 0, 0.1869], ["As", "2a", 0.3806, 0, 0.1884], ["As", "2a", 0.7799, 0, 0.498]], "relaxed_in": "r²SCAN+rVV10", "starting_structure": "a calculated one from the Alexandria database"}, "values": {"band_gap_eV": 0.0}, "ground_state": {"method": "r²SCAN+rVV10", "program": "dft", "energy_above_hull_meV_per_atom": 98, "band_gap_eV": 0.0, "magnetic_order": "none"}, "notes_on_the_results": {"notes": ["The valence and conduction bands overlap, by at least 0.61 eV."]}, "run_times": {"this_property": ["HSE06 single point with band energies (8 atoms, 81 k-points, bands at 8 k-points): 32 s on 16 vCPUs (AMD EPYC)."]}}